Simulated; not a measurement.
{"formula": "KMnVTe3", "space_group": "P2_1/m", "property": "band gap", "method": {"name": "HSE06, without phonons or spin–orbit coupling, but for the values that name the coupling", "program": "dft", "known_error": "In our tests on 44 magnetic insulators of 3d metals, HSE06 missed the measured gap, mostly an edge of absorption, by 0.7 eV on average, and was usually too wide."}, "notes": ["Whether the gap is direct is judged in the zone of the magnetic cell, which is twice as large as the crystal's primitive cell and folds its bands.", "HSE06 can open a false gap in a magnetic chalcogenide, pnictide or intermetallic compound of V, Cr, Fe, Co or Ni that is really a metal, or make a real gap far too wide: in one of our tests three times the measured one.", "That is with the moments along c, and is only an estimate, since a magnet's band edges may be other states in the two methods.", "The remaining notes are on the crystal's structure and ground state.", "r²SCAN+rVV10 can choose the wrong magnetic order, or give one to a crystal that really has none."], "caution": "The crystal's structure or ground state is in some doubt; see the notes after the results.", "values": {"band_gap_eV": 0.29, "gap_type": "direct", "least_direct_gap_eV": 0.29, "band_gap_with_spin_orbit_eV": 0.28}, "structure": {"cell": {"a": 9.042, "b": 4.166, "c": 10.805, "beta": 119.26}, "sites": [["K", "2e", 0.0457, 0.25, 0.2482], ["Mn", "2e", 0.5255, 0.25, 0.6065], ["V", "2e", 0.4732, 0.25, 0.122], ["Te", "2e", 0.3039, 0.25, 0.841], ["Te", "2e", 0.6883, 0.25, 0.4514], ["Te", "2e", 0.7429, 0.25, 0.8796]], "relaxed_in": "r²SCAN+rVV10", "starting_structure": "a calculated one from the Alexandria database"}, "ground_state": {"method": "r²SCAN+rVV10", "program": "dft", "energy_above_hull_meV_per_atom": 37, "band_gap_eV": 0.24, "band_gap_with_spin_orbit_eV": 0.24, "magnetic_order": "antiferromagnetic"}, "notes_on_the_results": {"notes": ["The gap with spin–orbit coupling is HSE06's, less the 0.01 eV that the coupling takes from the gap in r²SCAN+rVV10 on this structure.", "The coupling changes the ground state's gap by at most a third, and on average narrows its direct gaps by under a third of the least one, so the bands are taken not to be inverted by it.", "The remaining notes are on the crystal's structure and ground state.", "The crystal's relaxation moved far from the starting structure.", "The ground state's band edges weren't searched for again with spin–orbit coupling, so its gap with that may be too wide.", "Calculated moments can open a gap as narrow as this crystal's in one that is really a metal, as r²SCAN's do in TaSe₂, though a real gap may also be wider."]}, "run_times": {"this_property": ["HSE06 single point with band energies, 4 runs (24 atoms, 15 k-points, spin-polarised): from 62 s to 78 s (both of those: bands at 8 k-points) on 32 vCPUs, summing to 4.8 min.", "PBEsol+U single point (24 atoms, 6 k-points, spin-polarised): 2.8 min on 16 vCPUs (AMD EPYC).", "PBEsol+U search for the lowest filling of the orbitals (24 atoms, 6 k-points, spin-polarised, light settings): 5.3 min on 4 vCPUs (AMD EPYC).", "PBEsol+U single point (24 atoms, 6 k-points, spin-polarised): 9 s on 4 vCPUs (AMD EPYC).", "Together these used 3.7 vCPU-hours."]}}